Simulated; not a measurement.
{"subject": "Diffusion of Zr along the (11-24)[1-100] symmetric tilt boundary of Ru (hcp)", "series": ["Solutes and the host's own atoms diffusing along the (11-24)[1-100] symmetric tilt boundary of Ru (hcp), in which the moving element changes", "Diffusion of Zr along grain boundaries of Ru (hcp), in which the boundary changes", "Diffusion of Zr along the (11-24)[1-100] symmetric tilt boundary of metals, in which the host changes"], "method": "Plane-wave PAW r²SCAN, at a cutoff of 450 eV, with no spin–orbit coupling, zero-point energy, tunnelling or entropy. The periodic cell has 120 sites and one defect, 8.3 Å from its images. Its size is fixed, as are the atoms at its second boundary, 12.9 Å away. The perfect crystal's cell has 96 sites, and meshes that are about as dense. A learned potential proposed the defect's forms and the hops between them, some of several atoms at once, within about 4.5 Å of the boundary. An optimiser of ours then relaxed on r²SCAN's forces the forms that might be lowest, and the forms and saddles of the lowest routes, aiming at 0.03 eV/Å, on 6 k-points and with a Gaussian smearing of 0.25 eV. Those runs had no spin. It passed by those of the host's hops that the potential, corrected by the case's DFT results, put about 0.3 eV or more under their route's top. For some lesser hop it found only a path that stays under the route's top, and no saddle. Hops in which atoms pass from site to site in a ring round the cell were left out. Each relaxed hop was traced from end to end, in steps that move no atom by more than about 1 Å, so a short one may have no points but its ends and its top. No frequencies were calculated. Each energy is a single point on 34 k-points, with a search for lower electronic states, extrapolated from a smearing of 0.15 eV. There the program solves a few k-points and interpolates to the rest, and the search's trials take a coarser mesh. The other methods are such single points on r²SCAN's deciding structures, on 34 k-points, scaled to their own volume of Ru: PBEsol (360 eV, lengths × 0.9954) and RPBE (360 eV, lengths × 1.0116). Lengths, charges and moments are r²SCAN's. A route is a chain of hops that carries Zr on without end, at least partly along the named direction, and its migration barrier is its highest point over that defect's lowest form. A guest and its vacancy or extra atom travel together, within about half the cell's width, so routes on which they part are left out. Each activation energy counts from the lowest state in its own cell, so where the boundary binds the mover it can have a higher one than the crystal and still carry more. An activation energy adds the cost of forming that defect from the lowest state of Zr in the same cell, with the host's atoms taken from or given to the perfect crystal.", "known_errors": "In random cases without a gap, a second search, twice as hard and on another potential, changed the easiest direction's value by 0.03 eV on average (2% of the mean value), and by over 0.1 eV in 4 of 32, and the other direction's by 0.02 eV on average (1% of the mean value), and by over 0.1 eV in 3 of 32. In tests, mostly of metals' grain boundaries, a new search in a cell of about twice the area changed the easiest direction's value by 0.15 eV on average (8% of the mean value), and by over 0.1 eV in 7 of 12, and the other direction's by 0.13 eV on average (6% of the mean value), and by over 0.1 eV in 3 of 11. One ordered boundary or interface at 0 K isn't a real one, which is more disordered and has many routes.", "lab_check": "This sort missed its lab check, of activation energies in metals. Differences between guests in one metal were off by 0.41 eV, or 148% of their measured size. Differences between metals' self-diffusion were off by 0.50 eV, or 54% of their measured size. Most guests' measurements are of the triple product, which includes segregation, and were compared with the route's top over the guest in the perfect crystal. The median of three of our higher-energy boundaries stood for a polycrystal. Each was taken in its easiest direction, though a real polycrystal needs the harder ones too.", "clean_boundary": {"method": "r²SCAN", "crystal": "hcp", "disorientation_deg": 76.47, "energy_J_m2": 1.985, "excess_volume_A": 0.33, "work_of_separation_J_m2": 5.03, "roomiest_hole_radius_A": 2.19, "roomiest_hole_radius_in_the_bulk_A": 1.89, "repeat_in_coincidence_cells": 1, "found_by": "A search of 1,062 trials on interatomic potentials, ranked by the learned PET-MAD, varied the grains' slide, the boundary's number of atoms and its repeat, at the crystal's composition. r²SCAN relaxed the lowest candidates, and this is the lowest of those that ended soundly, or the simplest that ties with it."}, "doubts": ["Some of these results are doubtful; see the notes after them."], "in_the_perfect_crystal": [{"defect": "Zr on a site", "searched": {"PET-MAD": {"starts": 5, "forms": 1}, "r²SCAN": {"forms": 1}}, "forms": [{"form": "A", "Zr": {"neighbours_A": {"Ru": [2.71, 2.71, 2.71, 2.71, 2.71, 2.71, 2.76, 2.76, 2.76, 2.77, 2.77, 2.77]}, "next_atom_beyond_those_A": 3.77, "Voronoi_volume_A3": 14.5, "from_the_nearest_Ru_site_A": 0.0, "Bader_charge_e": 1.58}, "over_the_lowest_form_eV": {"r²SCAN": 0.0}}], "lowest_form_over_the_lowest_state_of_Zr_here_eV": {"r²SCAN": 0.0, "PBEsol": 0.0, "RPBE": 0.0}}, {"defect": "Zr in place of Ru, with one Ru vacancy", "searched": {"PET-MAD": {"starts": 40, "forms": 10, "paths": 38}, "r²SCAN": {"forms": 4, "paths": 3}}, "forms": [{"form": "A", "Zr": {"neighbours_A": {"Ru": [2.63, 2.63, 2.66, 2.66, 2.77, 2.77, 2.81, 2.89, 2.89, 2.89, 2.89]}, "next_atom_beyond_those_A": 3.56, "Voronoi_volume_A3": 16.4, "from_the_nearest_Ru_site_A": 0.29, "Bader_charge_e": 1.59}, "emptiest_Ru_site_before_it_was_emptied": {"neighbours_A": {"Ru": [2.64, 2.64, 2.64, 2.64, 2.64, 2.64, 2.7, 2.7, 2.7, 2.7, 2.7, 2.7]}, "next_atom_beyond_those_A": 3.78, "Voronoi_volume_A3": 13.5}, "nearest_atom_to_that_site_now_A": 2.35, "Zr_to_that_A": 2.35, "over_the_lowest_form_eV": {"r²SCAN": 0.0}}, {"form": "B", "Zr": {"neighbours_A": {"Ru": [2.65, 2.65, 2.68, 2.7, 2.72, 2.72, 2.81, 2.81, 2.86, 2.86, 2.99]}, "next_atom_beyond_those_A": 3.56, "Voronoi_volume_A3": 16.2, "from_the_nearest_Ru_site_A": 0.24, "Bader_charge_e": 1.58}, "emptiest_Ru_site_before_it_was_emptied": {"neighbours_A": {"Ru": [2.64, 2.64, 2.64, 2.64, 2.64, 2.64, 2.7, 2.7, 2.7, 2.7, 2.7, 2.7]}, "next_atom_beyond_those_A": 3.78, "Voronoi_volume_A3": 13.5}, "nearest_atom_to_that_site_now_A": 2.46, "Zr_to_that_A": 2.46, "over_the_lowest_form_eV": {"r²SCAN": 0.1}}, {"form": "C", "Zr": {"neighbours_A": {"Ru": [2.71, 2.71, 2.71, 2.71, 2.71, 2.72, 2.76, 2.76, 2.77, 2.77, 2.77, 2.77]}, "next_atom_beyond_those_A": 3.77, "Voronoi_volume_A3": 14.5, "from_the_nearest_Ru_site_A": 0.01, "Bader_charge_e": 1.57}, "emptiest_Ru_site_before_it_was_emptied": {"neighbours_A": {"Ru": [2.64, 2.64, 2.64, 2.64, 2.64, 2.64, 2.7, 2.7, 2.7, 2.7, 2.7, 2.7]}, "next_atom_beyond_those_A": 3.78, "Voronoi_volume_A3": 13.5}, "nearest_atom_to_that_site_now_A": 2.61, "Zr_to_that_A": 4.68, "over_the_lowest_form_eV": {"r²SCAN": 0.42}}], "lowest_form_over_the_lowest_state_of_Zr_here_eV": {"r²SCAN": 2.4, "PBEsol": 2.6, "RPBE": 2.27}, "main_hops": [{"hop": 1, "between_forms": ["B", "B"], "atoms_that_move_A": [["Zr", 2.22]], "Zr_at_the_top": {"neighbours_A": {"Ru": [2.48, 2.5, 2.51, 2.54, 2.94, 2.94, 2.94, 2.94]}, "next_atom_beyond_those_A": 3.5, "Voronoi_volume_A3": 17.7, "Bader_charge_e": 1.56}, "top_over_its_two_ends_eV": {"r²SCAN": [0.84, 0.84]}, "top_over_the_lowest_form_eV": {"r²SCAN": 0.94}}, {"hop": 2, "between_forms": ["B", "one that isn't listed"], "atoms_that_move_A": [["Ru", 2.63]], "Ru_at_the_top": {"neighbours_A": {"Ru": [2.4, 2.45, 2.45, 2.55, 2.8, 2.8, 2.89, 2.89]}, "next_atom_beyond_those_A": 3.32, "Voronoi_volume_A3": 16.8, "Bader_charge_e": 0.03}, "top_over_the_lowest_form_eV": {"r²SCAN": 2.29}}, {"hop": 3, "between_forms": ["B", "C"], "atoms_that_move_A": [["Ru", 2.6]], "Ru_at_the_top": {"neighbours_A": {"Ru": [2.39, 2.44, 2.44, 2.56, 2.81, 2.81, 2.82, 2.82]}, "next_atom_beyond_those_A": 3.44, "Voronoi_volume_A3": 16.7, "Bader_charge_e": 0.03}, "top_over_its_two_ends_eV": {"r²SCAN": [2.26, 1.94]}, "top_over_the_lowest_form_eV": {"r²SCAN": 2.35}}], "lowest_route_in_any_direction": {"hops_in_a_repeat": 6, "repeat_A": 2.7, "highest_hop": 3, "migration_barrier_eV": {"r²SCAN": 2.35, "PBEsol": 2.42, "RPBE": 2.16}}}, {"defect": "Zr as an interstitial, or on a site beside an interstitial Ru atom", "not_calculated": "The learned potential put this defect's forms, and any routes that it found, over 1 eV above another's."}], "at_the_boundary": [{"defect": "Zr on a site", "searched": {"PET-MAD": {"starts": 22, "forms": 6}, "r²SCAN": {"forms": 1}}, "forms": [{"form": "A", "Zr": {"height_A": 0.0, "neighbours_A": {"Ru": [2.81, 2.81, 2.82, 2.82, 2.84, 2.84, 2.84, 2.84, 2.85, 2.85, 2.85, 2.85]}, "next_atom_beyond_those_A": 3.7, "Voronoi_volume_A3": 16.7, "from_the_nearest_Ru_site_A": 0.03, "Bader_charge_e": 1.62}, "over_the_lowest_form_eV": {"r²SCAN": 0.0}}], "lowest_form_over_the_lowest_state_of_Zr_here_eV": {"r²SCAN": 0.03, "PBEsol": 0.0, "RPBE": 0.01}}, {"defect": "Zr in place of Ru, with one Ru vacancy", "searched": {"PET-MAD": {"starts": 194, "forms": 159, "paths": 260}, "r²SCAN": {"forms": 19, "paths": 15}}, "forms": [{"form": "A", "Zr": {"height_A": 0.0, "neighbours_A": {"Ru": [2.65, 2.66, 2.69]}, "next_atom_beyond_those_A": 3.08, "Voronoi_volume_A3": 19.3, "from_the_nearest_Ru_site_A": 1.16, "Bader_charge_e": 1.69}, "emptiest_Ru_site_before_it_was_emptied": {"height_A": 1.16, "neighbours_A": {"Ru": [2.32, 2.52, 2.55, 2.57, 2.61, 2.63, 2.64, 2.79, 2.8, 2.83]}, "next_atom_beyond_those_A": 3.63, "Voronoi_volume_A3": 14.0}, "nearest_atom_to_that_site_now_A": 1.17, "Zr_to_that_A": 1.17, "over_the_lowest_form_eV": {"r²SCAN": 0.0}}, {"form": "B", "Zr": {"height_A": 0.07, "neighbours_A": {"Ru": [2.68, 2.71, 2.75, 2.78, 2.83, 2.87, 2.91, 2.91, 2.94, 2.97, 2.98]}, "next_atom_beyond_those_A": 3.49, "Voronoi_volume_A3": 17.5, "from_the_nearest_Ru_site_A": 0.29, "Bader_charge_e": 1.58}, "emptiest_Ru_site_before_it_was_emptied": {"height_A": 1.16, "neighbours_A": {"Ru": [2.32, 2.52, 2.55, 2.57, 2.61, 2.63, 2.64, 2.79, 2.8, 2.83]}, "next_atom_beyond_those_A": 3.63, "Voronoi_volume_A3": 14.0}, "nearest_atom_to_that_site_now_A": 2.07, "Zr_to_that_A": 2.55, "over_the_lowest_form_eV": {"r²SCAN": 1.6}}, {"form": "C", "Zr": {"height_A": 1.16, "neighbours_A": {"Ru": [2.61, 2.7, 2.71, 2.79, 2.82, 3.0, 3.01, 3.03, 3.11, 3.19, 3.2]}, "next_atom_beyond_those_A": 3.33, "Voronoi_volume_A3": 19.0, "from_the_nearest_Ru_site_A": 0.69, "Bader_charge_e": 1.68}, "emptiest_Ru_site_before_it_was_emptied": {"height_A": 0.0, "neighbours_A": {"Ru": [2.68, 2.68, 2.74, 2.74, 2.75, 2.75, 2.79, 2.79, 2.8, 2.8, 2.83, 2.83]}, "next_atom_beyond_those_A": 3.77, "Voronoi_volume_A3": 15.5}, "nearest_atom_to_that_site_now_A": 2.2, "Zr_to_that_A": 2.2, "over_the_lowest_form_eV": {"r²SCAN": 1.83}}, {"form": "D", "Zr": {"height_A": 0.1, "neighbours_A": {"Ru": [2.77, 2.77, 2.78, 2.79, 2.8, 2.81, 2.86, 2.91, 2.92, 2.97, 3.03]}, "next_atom_beyond_those_A": 3.5, "Voronoi_volume_A3": 18.5, "from_the_nearest_Ru_site_A": 0.25, "Bader_charge_e": 1.64}, "emptiest_Ru_site_before_it_was_emptied": {"height_A": 1.78, "neighbours_A": {"Ru": [2.6, 2.61, 2.63, 2.64, 2.66, 2.68, 2.68, 2.69, 2.75, 2.76, 2.8]}, "next_atom_beyond_those_A": 3.56, "Voronoi_volume_A3": 14.6}, "nearest_atom_to_that_site_now_A": 2.52, "Zr_to_that_A": 2.52, "over_the_lowest_form_eV": {"r²SCAN": 2.22}}, {"form": "E", "Zr": {"height_A": 1.09, "neighbours_A": {"Ru": [2.37, 2.6, 2.63, 2.67, 2.72, 2.74, 2.75, 2.79, 2.83, 2.89]}, "next_atom_beyond_those_A": 3.62, "Voronoi_volume_A3": 15.2, "from_the_nearest_Ru_site_A": 0.11, "Bader_charge_e": 1.49}, "emptiest_Ru_site_before_it_was_emptied": {"height_A": 1.16, "neighbours_A": {"Ru": [2.32, 2.52, 2.55, 2.57, 2.61, 2.63, 2.64, 2.79, 2.8, 2.83]}, "next_atom_beyond_those_A": 3.63, "Voronoi_volume_A3": 14.0}, "nearest_atom_to_that_site_now_A": 2.05, "Zr_to_that_A": 5.18, "over_the_lowest_form_eV": {"r²SCAN": 2.52}}, {"form": "F", "Zr": {"height_A": 0.0, "neighbours_A": {"Ru": [2.79, 2.79, 2.82, 2.83, 2.83, 2.84, 2.84, 2.84, 2.85, 2.88, 2.89, 2.9]}, "next_atom_beyond_those_A": 3.65, "Voronoi_volume_A3": 16.8, "from_the_nearest_Ru_site_A": 0.06, "Bader_charge_e": 1.61}, "emptiest_Ru_site_before_it_was_emptied": {"height_A": 1.78, "neighbours_A": {"Ru": [2.6, 2.61, 2.63, 2.64, 2.66, 2.68, 2.68, 2.69, 2.75, 2.76, 2.8]}, "next_atom_beyond_those_A": 3.56, "Voronoi_volume_A3": 14.6}, "nearest_atom_to_that_site_now_A": 2.57, "Zr_to_that_A": 3.91, "over_the_lowest_form_eV": {"r²SCAN": 2.57}}], "lowest_form_over_the_lowest_state_of_Zr_here_eV": {"r²SCAN": 0.0, "PBEsol": 0.0, "RPBE": 0.0}, "main_hops": [{"hop": 1, "between_forms": ["C", "D"], "atoms_that_move_A": [["Zr", 1.96]], "Zr_at_the_top": {"height_A": 0.53, "neighbours_A": {"Ru": [2.59, 2.64, 2.67, 2.75, 2.87, 2.96, 2.98, 3.0]}, "next_atom_beyond_those_A": 3.33, "Voronoi_volume_A3": 19.8, "Bader_charge_e": 1.66}, "top_over_its_two_ends_eV": {"r²SCAN": [0.57, 0.18]}, "top_over_the_lowest_form_eV": {"r²SCAN": 2.4}}, {"hop": 2, "between_forms": ["one that isn't listed", "one that isn't listed"], "atoms_that_move_A": [["Zr", 2.18], ["Ru", 1.95]], "Zr_at_the_top": {"height_A": 1.2, "neighbours_A": {"Ru": [2.51, 2.54, 2.61, 2.62, 2.63, 2.8, 2.8, 3.06]}, "next_atom_beyond_those_A": 3.23, "Voronoi_volume_A3": 16.5, "Bader_charge_e": 1.51}, "top_over_the_lowest_form_eV": {"r²SCAN": 2.81}}, {"hop": 3, "between_forms": ["A", "E"], "atoms_that_move_A": [["Ru", 2.6], ["Ru", 2.55], ["Zr", 1.1]], "Zr_at_the_top": {"height_A": 0.95, "neighbours_A": {"Ru": [2.39, 2.66, 2.72, 2.72, 2.73, 2.75, 2.78, 2.8, 2.83, 2.92]}, "next_atom_beyond_those_A": 3.6, "Voronoi_volume_A3": 15.9, "Bader_charge_e": 1.53}, "top_over_its_two_ends_eV": {"r²SCAN": [2.84, 0.32]}, "top_over_the_lowest_form_eV": {"r²SCAN": 2.84}}, {"hop": 4, "between_forms": ["A", "E"], "atoms_that_move_A": [["Ru", 2.66], ["Ru", 2.59], ["Zr", 1.1]], "Zr_at_the_top": {"height_A": 0.81, "neighbours_A": {"Ru": [2.44, 2.6, 2.68, 2.73, 2.76, 2.85, 2.85, 2.94, 2.94, 3.02]}, "next_atom_beyond_those_A": 3.32, "Voronoi_volume_A3": 16.2, "Bader_charge_e": 1.56}, "top_over_its_two_ends_eV": {"r²SCAN": [2.91, 0.39]}, "top_over_the_lowest_form_eV": {"r²SCAN": 2.91}}, {"hop": 5, "between_forms": ["C", "one that isn't listed"], "atoms_that_move_A": [["Ru", 2.97]], "Ru_at_the_top": {"height_A": 0.75, "neighbours_A": {"Ru": [2.27, 2.36, 2.53, 2.66, 2.84, 2.87], "Zr": [2.77]}, "next_atom_beyond_those_A": 2.97, "Voronoi_volume_A3": 16.2, "Bader_charge_e": -0.19}, "top_over_the_lowest_form_eV": {"r²SCAN": 2.94}}, {"hop": 6, "between_forms": ["F", "B"], "atoms_that_move_A": [["Ru", 2.57]], "Ru_at_the_top": {"height_A": 1.22, "neighbours_A": {"Ru": [2.38, 2.45, 2.49, 2.64, 2.69, 3.01], "Zr": [2.82]}, "next_atom_beyond_those_A": 3.02, "Voronoi_volume_A3": 17.0, "Bader_charge_e": -0.11}, "top_over_its_two_ends_eV": {"r²SCAN": [0.45, 1.42]}, "top_over_the_lowest_form_eV": {"r²SCAN": 3.02}}], "lowest_route_along_[1-100]": {"hops_in_a_repeat": 10, "repeat_A": {"[1-100]": 4.68, "[22-4-3]": 0.0}, "highest_hop": 4, "migration_barrier_eV": {"r²SCAN": 2.91, "PBEsol": 2.96, "RPBE": 2.67}}, "lowest_route_along_[22-4-3]": {"hops_in_a_repeat": 20, "repeat_A": {"[1-100]": 0.0, "[22-4-3]": 6.89}, "highest_hop": 6, "migration_barrier_eV": {"r²SCAN": 3.02, "PBEsol": 3.15, "RPBE": 2.78}}}, {"defect": "Zr as an interstitial, or on a site beside an interstitial Ru atom", "searched": {"PET-MAD": {"starts": 137, "forms": 79, "paths": 1564}, "r²SCAN": {"forms": 19, "paths": 12, "further_tops_looked_at": 15}}, "forms": [{"form": "A", "Zr": {"height_A": 0.0, "neighbours_A": {"Ru": [2.73, 2.78, 2.78, 2.81, 2.81, 2.84, 2.84, 2.88, 2.89, 3.02, 3.02, 3.06, 3.06, 3.37]}, "next_atom_beyond_those_A": 3.88, "Voronoi_volume_A3": 16.9, "from_the_nearest_Ru_site_A": 0.14, "Bader_charge_e": 1.65}, "Ru_atom_farthest_off_a_site": {"height_A": 0.0, "neighbours_A": {"Ru": [2.37, 2.37, 2.45, 2.45, 2.52, 2.52, 2.54, 2.77], "Zr": [2.73]}, "next_atom_beyond_those_A": 3.08, "Voronoi_volume_A3": 12.4, "from_the_nearest_Ru_site_A": 2.09}, "Zr_to_that_A": 2.73, "host_atoms_well_off_their_sites": 1, "over_the_lowest_form_eV": {"r²SCAN": 0.0}}, {"form": "B", "Zr": {"height_A": 0.0, "neighbours_A": {"Ru": [2.78, 2.78, 2.8, 2.8, 2.81, 2.87, 2.87, 2.87, 2.87, 2.95, 2.95, 2.96, 2.96]}, "next_atom_beyond_those_A": 3.8, "Voronoi_volume_A3": 16.8, "from_the_nearest_Ru_site_A": 0.07, "Bader_charge_e": 1.63}, "Ru_atom_farthest_off_a_site": {"height_A": 0.0, "neighbours_A": {"Ru": [2.35, 2.36, 2.45, 2.45, 2.53, 2.53, 2.53, 2.6], "Zr": [2.81]}, "next_atom_beyond_those_A": 3.14, "Voronoi_volume_A3": 12.3, "from_the_nearest_Ru_site_A": 2.06}, "Zr_to_that_A": 2.81, "host_atoms_well_off_their_sites": 1, "over_the_lowest_form_eV": {"r²SCAN": 0.04}}, {"form": "C", "Zr": {"height_A": 1.08, "neighbours_A": {"Ru": [2.4, 2.69, 2.7, 2.7, 2.75, 2.76, 2.78, 2.81, 2.82, 2.96]}, "next_atom_beyond_those_A": 3.58, "Voronoi_volume_A3": 15.9, "from_the_nearest_Ru_site_A": 0.1, "Bader_charge_e": 1.52}, "Ru_atom_farthest_off_a_site": {"height_A": 0.02, "neighbours_A": {"Ru": [2.33, 2.35, 2.46, 2.48, 2.53, 2.53, 2.54, 2.6, 2.71]}, "next_atom_beyond_those_A": 3.14, "Voronoi_volume_A3": 12.3, "from_the_nearest_Ru_site_A": 2.01}, "Zr_to_that_A": 3.67, "host_atoms_well_off_their_sites": 1, "over_the_lowest_form_eV": {"r²SCAN": 0.81}}, {"form": "D", "Zr": {"height_A": 1.69, "neighbours_A": {"Ru": [2.61, 2.63, 2.64, 2.77, 2.84, 2.84, 2.86, 2.91, 2.95, 3.01, 3.15, 3.2]}, "next_atom_beyond_those_A": 3.4, "Voronoi_volume_A3": 16.5, "from_the_nearest_Ru_site_A": 0.43, "Bader_charge_e": 1.63}, "Ru_atom_farthest_off_a_site": {"height_A": 0.03, "neighbours_A": {"Ru": [2.42, 2.44, 2.54, 2.55, 2.57, 2.61, 2.69, 2.84]}, "next_atom_beyond_those_A": 3.07, "Voronoi_volume_A3": 14.5, "from_the_nearest_Ru_site_A": 1.9}, "Zr_to_that_A": 3.4, "host_atoms_well_off_their_sites": 4, "over_the_lowest_form_eV": {"r²SCAN": 1.11}}, {"form": "E", "Zr": {"height_A": 1.17, "neighbours_A": {"Ru": [2.52, 2.62, 2.68, 2.72, 2.76, 2.78, 2.92, 2.96, 3.1, 3.13]}, "next_atom_beyond_those_A": 3.25, "Voronoi_volume_A3": 16.6, "from_the_nearest_Ru_site_A": 0.88, "Bader_charge_e": 1.59}, "Ru_atom_farthest_off_a_site": {"height_A": 0.07, "neighbours_A": {"Ru": [2.35, 2.38, 2.4, 2.49, 2.5, 2.52, 2.54, 2.57, 2.61]}, "next_atom_beyond_those_A": 3.06, "Voronoi_volume_A3": 12.1, "from_the_nearest_Ru_site_A": 1.98}, "Zr_to_that_A": 4.29, "host_atoms_well_off_their_sites": 3, "over_the_lowest_form_eV": {"r²SCAN": 1.76}}, {"form": "F", "Zr": {"height_A": 1.21, "neighbours_A": {"Ru": [2.53, 2.56, 2.58, 2.68, 2.7, 2.83, 2.84, 2.86, 2.91, 2.94]}, "next_atom_beyond_those_A": 3.33, "Voronoi_volume_A3": 15.9, "from_the_nearest_Ru_site_A": 0.52, "Bader_charge_e": 1.53}, "Ru_atom_farthest_off_a_site": {"height_A": 0.15, "neighbours_A": {"Ru": [2.31, 2.41, 2.44, 2.49, 2.5, 2.57, 2.64, 2.69], "Zr": [2.7]}, "next_atom_beyond_those_A": 3.04, "Voronoi_volume_A3": 12.6, "from_the_nearest_Ru_site_A": 1.9}, "Zr_to_that_A": 2.7, "host_atoms_well_off_their_sites": 2, "over_the_lowest_form_eV": {"r²SCAN": 1.78}}, {"form": "G", "Zr": {"height_A": 1.61, "neighbours_A": {"Ru": [2.41, 2.49, 2.56, 2.71, 2.79, 2.88, 2.96, 2.99, 3.03]}, "next_atom_beyond_those_A": 3.17, "Voronoi_volume_A3": 16.5, "from_the_nearest_Ru_site_A": 0.88, "Bader_charge_e": 1.55}, "Ru_atom_farthest_off_a_site": {"height_A": 0.11, "neighbours_A": {"Ru": [2.41, 2.43, 2.49, 2.5, 2.54, 2.55, 2.74, 2.76], "Zr": [2.41]}, "next_atom_beyond_those_A": 3.02, "Voronoi_volume_A3": 12.8, "from_the_nearest_Ru_site_A": 1.95}, "Zr_to_that_A": 2.41, "host_atoms_well_off_their_sites": 3, "over_the_lowest_form_eV": {"r²SCAN": 1.81}}, {"form": "H", "Zr": {"height_A": 1.1, "neighbours_A": {"Ru": [2.53, 2.6, 2.65, 2.72, 2.75, 2.8, 2.89, 3.03, 3.07]}, "next_atom_beyond_those_A": 3.22, "Voronoi_volume_A3": 17.0, "from_the_nearest_Ru_site_A": 1.01, "Bader_charge_e": 1.57}, "Ru_atom_farthest_off_a_site": {"height_A": 0.23, "neighbours_A": {"Ru": [2.32, 2.46, 2.47, 2.59, 2.59, 2.67, 2.71, 2.72, 2.83, 2.92, 2.94]}, "next_atom_beyond_those_A": 3.49, "Voronoi_volume_A3": 13.5, "from_the_nearest_Ru_site_A": 1.9}, "Zr_to_that_A": 4.36, "host_atoms_well_off_their_sites": 3, "over_the_lowest_form_eV": {"r²SCAN": 2.05}}], "lowest_form_over_the_lowest_state_of_Zr_here_eV": {"r²SCAN": 1.13, "PBEsol": 1.15, "RPBE": 1.01}, "main_hops": [{"hop": 1, "between_forms": ["one that isn't listed", "C"], "atoms_that_move_A": [["Ru", 2.3], ["Zr", 1.38]], "Zr_at_the_top": {"height_A": 0.64, "neighbours_A": {"Ru": [2.33, 2.55, 2.65, 2.66, 2.9, 3.04]}, "next_atom_beyond_those_A": 3.16, "Voronoi_volume_A3": 17.4, "Bader_charge_e": 1.56}, "top_over_the_lowest_form_eV": {"r²SCAN": 2.32}}, {"hop": 2, "between_forms": ["F", "G"], "atoms_that_move_A": [["Ru", 1.85], ["Zr", 1.24], ["Ru", 0.92]], "Zr_at_the_top": {"height_A": 1.4, "neighbours_A": {"Ru": [2.51, 2.53, 2.53, 2.67, 2.67, 2.78, 2.79, 2.92, 3.0]}, "next_atom_beyond_those_A": 3.39, "Voronoi_volume_A3": 16.3, "Bader_charge_e": 1.54}, "top_over_its_two_ends_eV": {"r²SCAN": [0.58, 0.56]}, "top_over_the_lowest_form_eV": {"r²SCAN": 2.37}}, {"hop": 3, "between_forms": ["G", "D"], "atoms_that_move_A": [["Ru", 1.68]], "Ru_at_the_top": {"height_A": 1.86, "neighbours_A": {"Ru": [2.31, 2.41, 2.42]}, "next_atom_beyond_those_A": 2.66, "Voronoi_volume_A3": 15.5, "Bader_charge_e": 0.04}, "top_over_its_two_ends_eV": {"r²SCAN": [0.57, 1.26]}, "top_over_the_lowest_form_eV": {"r²SCAN": 2.38}}, {"hop": 4, "between_forms": ["H", "C"], "atoms_that_move_A": [["Ru", 1.83], ["Ru", 1.52], ["Zr", 1.06]], "Zr_at_the_top": {"height_A": 1.1, "neighbours_A": {"Ru": [2.45, 2.66, 2.68, 2.68, 2.7, 2.71, 2.72, 2.76, 2.8, 2.94]}, "next_atom_beyond_those_A": 3.68, "Voronoi_volume_A3": 15.6, "Bader_charge_e": 1.51}, "top_over_its_two_ends_eV": {"r²SCAN": [0.34, 1.59]}, "top_over_the_lowest_form_eV": {"r²SCAN": 2.39}}, {"hop": 5, "between_forms": ["H", "E"], "atoms_that_move_A": [["Ru", 1.59], ["Zr", 1.0]], "Zr_at_the_top": {"height_A": 1.01, "neighbours_A": {"Ru": [2.61, 2.63, 2.66, 2.69, 2.75, 2.83, 2.94, 3.06, 3.07, 3.11]}, "next_atom_beyond_those_A": 3.32, "Voronoi_volume_A3": 17.4, "Bader_charge_e": 1.59}, "top_over_its_two_ends_eV": {"r²SCAN": [0.44, 0.74]}, "top_over_the_lowest_form_eV": {"r²SCAN": 2.5}}], "lowest_route_along_[1-100]": {"hops_in_a_repeat": 11, "repeat_A": {"[1-100]": 4.68, "[22-4-3]": 0.0}, "highest_hop": 5, "migration_barrier_eV": {"r²SCAN": 2.5, "PBEsol": 2.56, "RPBE": 2.31}}, "lowest_route_along_[22-4-3]": {"hops_in_a_repeat": 24, "repeat_A": {"[1-100]": 0.0, "[22-4-3]": 6.89}, "highest_hop": 3, "migration_barrier_eV": {"r²SCAN": 2.38, "PBEsol": 2.48, "RPBE": 2.22}}}], "result": {"in the perfect crystal": {"carried_in_r²SCAN_by": "Zr in place of Ru, with one Ru vacancy", "activation_energy_eV": {"r²SCAN": 4.75, "PBEsol": 5.02, "RPBE": 4.43}}, "along [1-100]": {"carried_in_r²SCAN_by": "Zr in place of Ru, with one Ru vacancy", "activation_energy_eV": {"r²SCAN": 2.91, "PBEsol": 2.96, "RPBE": 2.67}}, "along [22-4-3]": {"carried_in_r²SCAN_by": "Zr in place of Ru, with one Ru vacancy", "activation_energy_eV": {"r²SCAN": 3.02, "PBEsol": 3.15, "RPBE": 2.78}}, "segregation_energy_eV_negative_if_bound": {"r²SCAN": -1.16, "PBEsol": -1.2, "RPBE": -1.09}, "easiest_top_over_the_lowest_state_in_the_perfect_crystal_eV": {"r²SCAN": 1.75, "PBEsol": 1.76, "RPBE": 1.58}, "easiest_direction_less_the_perfect_crystal_eV": {"r²SCAN": -1.84, "PBEsol": -2.06, "RPBE": -1.76}, "agreement": "The methods agree on the sign. In r²SCAN, PBEsol and RPBE the activation energy is lower along the boundary. They span 0.30 eV, or 15% of the largest.", "with_the_segregation_energy_counted": {"about": "That difference plus the segregation energy is the change in the activation energy of the flux of Zr, while it's dilute and in equilibrium with the perfect crystal. A strongly bound one soon fills its sites, and then gains less.", "easiest_direction_less_the_perfect_crystal_eV": {"r²SCAN": -3.0, "PBEsol": -3.26, "RPBE": -2.84}, "agreement": "The methods agree on the sign. In r²SCAN, PBEsol and RPBE that flux has a lower activation energy along the boundary. They span 0.42 eV, or 13% of the largest."}, "log10_rates": {"about": "The common logarithm of (kT/h) exp(−E/kT), per second, with that activation energy as E. The prefactor is assumed, and entropies and correlation are left out, so it may be off by a few powers of ten.", "at_100_C": {"easiest direction": {"r²SCAN": -26.4, "PBEsol": -27.1, "RPBE": -23.2, "spread": 3.9}, "perfect crystal": {"r²SCAN": -51.3, "PBEsol": -54.9, "RPBE": -46.9, "spread": 8.0}}, "at_400_C": {"easiest direction": {"r²SCAN": -8.6, "PBEsol": -9.0, "RPBE": -6.8, "spread": 2.2}, "perfect crystal": {"r²SCAN": -22.4, "PBEsol": -24.4, "RPBE": -20.0, "spread": 4.4}}}}, "structures": {"of": "Zr in place of Ru, with one Ru vacancy, at the boundary, relaxed in r²SCAN", "cell_A": [[4.6836, -6.8859, 0.0], [4.6836, 6.8859, 0.0], [0.0, 0.0, 25.7668]], "boundary_at_z_A": 12.88, "symbols": "Ru Ru Ru Ru Ru Ru Ru Ru Ru Ru Ru Ru Ru Ru Ru Ru Ru Ru Ru Ru Ru Ru Ru Ru Ru Ru Ru Ru Ru Ru Ru Ru Ru Ru Ru Ru Ru Ru Ru Ru Ru Ru Ru Ru Ru Ru Ru Ru Ru Ru Ru Ru Ru Ru Ru Ru Ru Ru Ru Ru Ru Ru Ru Ru Ru Ru Ru Ru Ru Ru Ru Ru Ru Ru Ru Ru Ru Ru Ru Ru Ru Ru Ru Ru Ru Ru Ru Ru Ru Ru Ru Ru Ru Ru Ru Ru Ru Ru Ru Ru Ru Ru Ru Ru Ru Ru Ru Ru Ru Ru Ru Ru Ru Ru Ru Ru Ru Ru Zr", "lowest_form_A": [[2.74, 0.72, 0.0], [4.29, 4.16, 0.0], [0.39, 1.71, 1.16], [1.95, 5.15, 1.16], [4.28, 6.17, 1.78], [2.75, 2.72, 1.78], [2.75, 2.72, 23.99], [4.28, 6.17, 23.99], [1.95, 5.15, 24.6], [0.39, 1.71, 24.6], [7.42, 0.72, 0.0], [8.97, 4.16, 0.0], [5.08, 1.71, 1.16], [6.63, 5.15, 1.16], [8.96, 6.17, 1.78], [7.43, 2.72, 1.78], [7.43, 2.72, 23.99], [8.96, 6.17, 23.99], [6.63, 5.15, 24.6], [5.08, 1.71, 24.6], [1.98, 0.39, 2.62], [0.36, 3.83, 2.62], [4.26, 1.45, 3.57], [2.77, 4.89, 3.57], [0.39, 5.96, 4.34], [1.96, 2.51, 4.35], [2.73, 0.13, 5.21], [4.3, 3.56, 5.22], [1.95, 4.64, 6.03], [0.4, 1.2, 6.03], [2.73, 2.25, 6.91], [4.28, 5.69, 6.89], [0.4, 3.3, 7.72], [1.97, 6.76, 7.71], [2.73, 4.36, 8.59], [4.29, 0.93, 8.59], [0.43, 5.45, 9.34], [1.95, 2.01, 9.45], [2.71, 6.52, 10.29], [4.26, 3.02, 10.32], [1.92, 4.16, 11.11], [0.4, 0.7, 11.18], [4.27, 5.14, 11.72], [1.96, 6.17, 12.88], [0.32, 2.78, 12.88], [4.27, 5.14, 14.05], [4.26, 3.02, 15.45], [0.4, 0.7, 14.59], [1.93, 4.16, 14.66], [2.71, 6.52, 15.48], [0.43, 5.45, 16.43], [1.95, 2.01, 16.32], [4.29, 0.93, 17.18], [2.73, 4.36, 17.18], [1.97, 6.76, 18.06], [0.4, 3.3, 18.04], [2.73, 2.25, 18.85], [4.29, 5.69, 18.88], [1.95, 4.64, 19.74], [0.4, 1.2, 19.74], [4.3, 3.56, 20.55], [2.73, 0.13, 20.56], [1.96, 2.51, 21.41], [0.39, 5.96, 21.42], [4.26, 1.45, 22.2], [2.77, 4.89, 22.2], [1.98, 0.39, 23.14], [0.36, 3.83, 23.14], [6.66, 0.39, 2.62], [5.04, 3.83, 2.62], [8.94, 1.45, 3.57], [7.45, 4.89, 3.57], [5.07, 5.96, 4.35], [6.64, 2.52, 4.35], [7.41, 0.12, 5.21], [8.99, 3.57, 5.21], [6.63, 4.64, 6.03], [5.08, 1.2, 6.03], [7.43, 2.25, 6.89], [8.98, 5.68, 6.9], [5.06, 3.32, 7.71], [6.64, 6.76, 7.73], [7.42, 4.38, 8.56], [8.98, 0.92, 8.59], [5.1, 5.43, 9.34], [6.6, 2.01, 9.33], [7.38, 6.52, 10.29], [9.02, 3.06, 10.28], [6.62, 4.16, 11.05], [5.09, 0.72, 11.11], [7.41, 1.75, 11.72], [8.96, 5.21, 11.72], [6.6, 6.06, 12.88], [5.19, 2.78, 12.88], [8.96, 5.21, 14.05], [7.42, 1.74, 14.05], [5.09, 0.72, 14.66], [6.63, 4.16, 14.71], [7.38, 6.52, 15.48], [9.02, 3.06, 15.49], [5.1, 5.43, 16.43], [6.6, 2.01, 16.44], [8.98, 0.92, 17.18], [7.42, 4.38, 17.2], [6.64, 6.76, 18.04], [5.06, 3.32, 18.06], [7.42, 2.25, 18.88], [8.98, 5.68, 18.87], [6.63, 4.64, 19.74], [5.08, 1.2, 19.74], [8.99, 3.57, 20.56], [7.41, 0.12, 20.56], [6.64, 2.52, 21.42], [5.07, 5.96, 21.42], [8.94, 1.45, 22.2], [7.46, 4.89, 22.2], [6.66, 0.39, 23.15], [5.04, 3.83, 23.14], [2.75, 1.72, 12.89]], "top_of_the_easiest_route_A": [[2.74, 0.72, 0.0], [4.29, 4.16, 0.0], [0.39, 1.71, 1.16], [1.95, 5.15, 1.16], [4.28, 6.17, 1.78], [2.75, 2.72, 1.78], [2.75, 2.72, 23.99], [4.28, 6.17, 23.99], [1.95, 5.15, 24.6], [0.39, 1.71, 24.6], [7.42, 0.72, 0.0], [8.97, 4.16, 0.0], [5.08, 1.71, 1.16], [6.63, 5.15, 1.16], [8.96, 6.17, 1.78], [7.43, 2.72, 1.78], [7.43, 2.72, 23.99], [8.96, 6.17, 23.99], [6.63, 5.15, 24.6], [5.08, 1.71, 24.6], [1.97, 0.39, 2.62], [0.35, 3.84, 2.62], [4.24, 1.46, 3.57], [2.75, 4.9, 3.57], [0.36, 5.97, 4.34], [1.93, 2.52, 4.34], [2.69, 0.14, 5.19], [4.27, 3.58, 5.21], [1.9, 4.66, 6.02], [0.36, 1.22, 6.02], [2.69, 2.27, 6.88], [4.25, 5.71, 6.89], [0.33, 3.34, 7.71], [1.9, 6.78, 7.72], [2.67, 4.39, 8.55], [4.22, 0.95, 8.61], [0.32, 5.48, 9.32], [1.87, 2.04, 9.36], [2.63, 6.59, 10.29], [4.24, 3.09, 10.22], [1.8, 4.26, 11.01], [0.26, 0.67, 11.1], [4.17, 5.15, 11.71], [2.04, 6.11, 12.84], [-0.0, 2.96, 12.94], [4.4, 5.25, 14.04], [4.48, 3.14, 15.5], [0.46, 0.79, 14.56], [2.05, 4.06, 14.62], [2.8, 6.46, 15.53], [0.51, 5.41, 16.44], [2.0, 1.97, 16.38], [4.35, 0.91, 17.14], [2.79, 4.34, 17.18], [2.02, 6.74, 18.05], [0.44, 3.31, 18.06], [2.78, 2.23, 18.87], [4.33, 5.68, 18.89], [1.99, 4.63, 19.74], [0.44, 1.19, 19.75], [4.33, 3.55, 20.56], [2.76, 0.11, 20.57], [1.98, 2.5, 21.42], [0.42, 5.94, 21.42], [4.28, 1.44, 22.2], [2.79, 4.89, 22.2], [1.99, 0.39, 23.15], [0.37, 3.83, 23.14], [6.66, 0.39, 2.62], [5.03, 3.84, 2.62], [8.92, 1.46, 3.56], [7.43, 4.9, 3.57], [5.05, 5.97, 4.34], [6.61, 2.52, 4.35], [7.38, 0.13, 5.21], [8.95, 3.58, 5.2], [6.59, 4.66, 6.02], [5.04, 1.22, 6.03], [7.37, 2.27, 6.92], [8.92, 5.71, 6.88], [5.03, 3.32, 7.71], [6.59, 6.79, 7.71], [7.35, 4.39, 8.57], [8.92, 0.94, 8.57], [5.04, 5.47, 9.36], [6.55, 2.03, 9.45], [7.31, 6.54, 10.28], [8.9, 3.05, 10.29], [6.59, 4.17, 11.1], [5.0, 0.73, 11.16], [7.31, 1.73, 12.08], [8.87, 5.21, 11.7], [6.63, 6.16, 12.89], [5.08, 2.89, 12.82], [9.11, 5.41, 14.08], [5.7, 0.97, 14.32], [3.28, 1.35, 14.26], [6.81, 4.01, 14.56], [7.3, 6.35, 15.58], [9.03, 3.09, 15.51], [5.16, 5.44, 16.49], [6.73, 1.99, 16.37], [9.06, 0.94, 17.16], [7.48, 4.33, 17.2], [6.69, 6.74, 18.08], [5.14, 3.28, 18.03], [7.47, 2.23, 18.9], [9.02, 5.69, 18.89], [6.67, 4.63, 19.75], [5.12, 1.18, 19.72], [9.02, 3.56, 20.56], [7.44, 0.12, 20.56], [6.66, 2.5, 21.42], [5.1, 5.94, 21.42], [8.96, 1.44, 22.2], [7.47, 4.89, 22.21], [6.67, 0.39, 23.14], [5.06, 3.83, 23.14], [2.39, 1.97, 12.07]]}, "notes_on_the_results": {"doubts": ["For Zr in place of Ru, with one Ru vacancy, at the boundary: its highest hop along [1-100] moves 3 atoms at once, by 6.3 Å in all, in a cell only 8.3 Å wide, so its barrier may depend on that width."]}, "run_times": ["search for forms and paths on the learned potential PET-MAD, 23 runs (95 to 121 atoms): 2 to 2,544 s each on 8 vCPUs (AMD EPYC, Intel Xeon).", "search for forms and paths on the learned potential PET-MAD, 2 runs (119 to 121 atoms): 1,352 to 5,044 s each on 16 vCPUs (AMD EPYC, Intel Xeon).", "force constants on the learned potential PET-MAD, from which DFT's optimiser starts, 20 runs (119 to 121 atoms): 38 to 237 s each on 8 vCPUs (AMD EPYC, Intel Xeon).", "r²SCAN relaxations of forms, paths and saddles in the DFT code, 25 runs (119 to 121 atoms): 12 to 147 s each on one H100.", "r²SCAN single point, with a search for lower electronic states, in the DFT code, 26 runs (119 to 121 atoms): 41 to 60 s each on one H100.", "PBEsol stresses of the perfect crystal, for its lattice, in the DFT code (2 atoms): 13 s on 16 vCPUs (AMD EPYC).", "PBEsol single point, with a search for lower electronic states, in the DFT code, 9 runs (119 to 121 atoms): 21 to 32 s each on one H100.", "RPBE stresses of the perfect crystal, for its lattice, in the DFT code (2 atoms): 13 s on 16 vCPUs (AMD EPYC).", "RPBE single point, with a search for lower electronic states, in the DFT code, 9 runs (119 to 121 atoms): 22 to 33 s each on one H100.", "r²SCAN single point, with a search for lower electronic states, in the DFT code (120 atoms): 45 s on one H200.", "PBEsol single point, with a search for lower electronic states, in the DFT code (120 atoms): 21 s on one H200.", "RPBE single point, with a search for lower electronic states, in the DFT code (120 atoms): 20 s on one H200.", "r²SCAN relaxations of forms, paths and saddles in the DFT code, 8 runs (95 to 96 atoms): 235 to 656 s each on 8 vCPUs (AMD EPYC 9755).", "r²SCAN single point, with a search for lower electronic states, in the DFT code, 8 runs (95 to 96 atoms): 676 to 1,275 s each on 8 vCPUs (AMD EPYC, AMD EPYC 9755, Intel Xeon 6975P-C).", "PBEsol single point, with a search for lower electronic states, in the DFT code, 4 runs (95 to 96 atoms): 238 to 504 s each on 8 vCPUs (AMD EPYC, AMD EPYC 9755).", "RPBE single point, with a search for lower electronic states, in the DFT code, 4 runs (95 to 96 atoms): 251 to 564 s each on 8 vCPUs (AMD EPYC, AMD EPYC 9755)."]}